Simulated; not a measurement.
{"formula": "Hf2Co2Sn", "space_group": "Cmmm", "property": "electric field gradients and quadrupole couplings", "method": {"name": "r²SCAN", "program": "dft", "known_error": "In our tests on 74 crystals, none a known magnet or with a U, 83 quadrupole couplings lay typically 10% from the measured ones, but small ones can be far off, and in four salts with nearly degenerate d orbitals Fe's Mössbauer splittings were mostly 1.6 to 3 times too large."}, "notes": ["The gradients are for atoms at rest. Vzz is the tensor's principal value of largest size. A coupling is the size of eQVzz/h, for the isotope's tabulated quadrupole moment Q (Stone, IAEA, INDC(NDS)-0833, 2021).", "Spin–orbit coupling is left out, which can move the gradients at and beside Hf and Sn. In our tests it moved some heavy elements' by next to nothing, and Bi's in Bi₂Se₃ by over half.", "The gradients are those of the magnetic state, whose order, uneven filling of the orbitals or slight distortion can give a site a gradient or an asymmetry that the structure's symmetry forbids. Where it makes a site's atoms differ, the largest is given. An NQR line leaves out the hyperfine field of that order, which would split it.", "The remaining notes are on the crystal's structure and ground state.", "r²SCAN puts the magnetic metals Cr, Fe and Co too low in energy beside many of their compounds, so one that has been made can seem unstable, most of all where that element is among its competing phases.", "r²SCAN can give a metal moments that are too large, or that the real one lacks, and can choose the wrong order."], "caution": "Some of these results are doubtful; see the notes after them.", "structure": {"cell": {"a": 4.063, "b": 13.343, "c": 3.202}, "sites": [["Hf", "4i", 0, 0.1499, 0], ["Co", "4j", 0, 0.3096, 0.5], ["Sn", "2c", 0.5, 0, 0.5]], "relaxed_in": "r²SCAN", "starting_structure": "a calculated one from the Alexandria database"}, "values": {"sites": {"Hf": {"Vzz_1e21_V_per_m2": -15.7, "asymmetry": 0.92, "isotope": "177Hf", "quadrupole_coupling_size_MHz": 1279, "highest_NQR_line_MHz": 249}, "Co": {"Vzz_1e21_V_per_m2": 7.7, "asymmetry": 0.29, "Vzz_axis": "along c", "isotope": "59Co", "quadrupole_coupling_size_MHz": 78.2, "highest_NQR_line_MHz": 16.6}, "Sn": {"Vzz_1e21_V_per_m2": -22.2, "asymmetry": 0.66}}}, "ground_state": {"method": "r²SCAN", "program": "dft", "energy_above_hull_meV_per_atom": 65, "magnetic_order": "antiferromagnetic"}, "notes_on_the_results": {"notes": ["By Löwdin's projections, Co's d orbitals hold 7.89 electrons, and dxy + dx²−y² − (dxz + dyz)/2 − dz² is +0.08, with z along the axis of Vzz. These counts move charge from anions to cations, so they compare only between sites with like neighbours, and to about 0.03 electron. A positive imbalance makes Vzz more positive, but uneven p orbitals, which aren't counted, often outweigh it.", "At Hf and Sn, a coarser mesh of k-points may change the gradient by up to a quarter, or by 0.04 × 10²¹ V/m² where it is small.", "Where the asymmetry is near 1, Vzz's sign and axis say little.", "The remaining notes are on the crystal's structure and ground state.", "Another structure of this formula, one built by analogy in space group P4/mbm, lies 31 meV per atom below the crystal."]}, "run_times": {"this_property": ["r²SCAN single point with electric field gradients, 2 runs (10 atoms, spin-polarised): 61 s (1,080 k-points) and 1.8 min (2,310 k-points) on 16 vCPUs (AMD EPYC).", "r²SCAN single point (10 atoms, 540 k-points, spin-polarised): 37 s on 16 vCPUs (AMD EPYC).", "Together these used 54 vCPU-minutes."]}}